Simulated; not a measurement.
{"formula": "NiAuSn", "space_group": "F-43m", "property": "relaxed structure and formation energy", "method": {"name": "r²SCAN", "program": "dft", "known_error": "On alloys and other crystals with few anions or none in our tests, it missed measured formation enthalpies by 0.05 eV per atom and volumes by 1.5% on average. Its competing phases and elements may have used any of our builds. Put on one zero, their energies agreed within 0.13 meV per atom in nine of ten, but about one magnetic run in fifty ended in another state."}, "notes": ["A learned potential took the relaxation's first steps, and DFT finished it. No distortion of lower symmetry was looked for, except any that an order of spins or orbitals brings, so the crystal may be unstable against one.", "The values with spin–orbit coupling rest on a further run, with no atom moved. All the others leave it out.", "The hull is built from a list of measured and predicted phases of these elements, in the same method. Most of those were relaxed by a learned potential and then loosely by DFT, which in a few left the potential's cell as it was.", "In our tests the cohesive energies of 22 transition metals missed by 0.4 eV per atom on average, and a compound carries its elements' errors in proportion.", "The states at the Fermi level are averaged over about 0.1 eV.", "The formation energy is relative to ferromagnetic fcc Ni, fcc Au and grey Sn.", "r²SCAN puts grey tin, the reference for Sn, about 0.1 eV per atom too far below white tin, the metal (against the real difference in Mehl et al., arXiv:2010.07168). So a metal's formation energy can be about 0.1 eV too high for each Sn atom, as our fit to measured intermetallics also finds, with a wide scatter. That changes its energy above the hull only where elemental Sn is a competing phase."], "values": {"formation_energy_eV_per_atom": -0.09, "energy_above_hull_meV_per_atom": 66, "cohesive_energy_eV_per_atom": 3.87, "band_gap_eV": 0.0, "states_at_fermi_level_per_eV_per_atom": 0.5, "unenhanced_sommerfeld_coefficient_mJ_per_K2_per_mol_of_atoms": 1.18, "density_g_per_cm3": 11.47, "volume_Å3_per_atom": 18.06, "magnetic_order": "none", "formation_energy_with_spin_orbit_eV_per_atom": -0.095, "band_gap_with_spin_orbit_eV": 0.0, "states_at_fermi_level_with_spin_orbit_per_eV_per_atom": 0.51, "dimensions_of_bonding": 3, "is_polar": false, "nearest_neighbours_Å": {"Ni–Au": 2.6, "Ni–Sn": 2.6}, "neighbours": {"Ni": "4 Au at 2.60 Å and 4 Sn at 2.60 Å", "Au": "4 Ni at 2.60 Å and 6 Sn at 3.00 Å", "Sn": "4 Ni at 2.60 Å and 6 Au at 3.00 Å"}, "lowest_mixture_of_other_formulas": [{"formula": "Ni6Sn5", "space_group": "C2/c", "share_of_atoms": 0.524, "formation_energy_eV_per_atom": -0.226, "structure_is_from": "our own calculations"}, {"formula": "Au", "share_of_atoms": 0.286}, {"formula": "NiAuSn2", "space_group": "P-3m1", "share_of_atoms": 0.191, "formation_energy_eV_per_atom": -0.196, "structure_is_from": "the Materials Project"}], "energy_above_that_mixture_meV_per_atom": 66}, "structure": {"cell": {"a": 6.007}, "sites": [["Ni", "4a", 0, 0, 0], ["Au", "4c", 0.25, 0.25, 0.25], ["Sn", "4d", 0.75, 0.75, 0.75]], "relaxed_in": "r²SCAN", "before_relaxation": {"source": "a calculated one from the Open Quantum Materials Database", "space_group": "F-43m", "cell": {"a": 6.071}, "sites": [["Ni", "4a", 0, 0, 0], ["Au", "4c", 0.25, 0.25, 0.25], ["Sn", "4d", 0.75, 0.75, 0.75]]}}, "notes_on_the_results": {"notes": ["Another structure of this formula, one from Alexandria in space group Pnma, lies 59 meV per atom below the crystal. That structure has a formation energy of −0.149 eV per atom and 17.6 Å³ per atom, and is listed with 12 atoms in its primitive cell. On its own mesh of k-points, that structure's gap is zero in r²SCAN.", "No lower state came from starting with parallel or opposed spins."]}, "run_times": {"relaxation_and_ground_state": ["The learned potential PET-OMat, first guess at the structure, which DFT may not use (3 atoms): 9 s on 4 vCPUs (AMD EPYC).", "r²SCAN single point, 8 runs: from 7 s (3 atoms, 864 k-points, light settings) to 37 s (6 atoms, 432 k-points, spin-polarised, light settings) on 4 vCPUs (Intel Xeon), summing to 2.1 min.", "r²SCAN relaxation, 2 runs (3 atoms, 4 steps): 6 s (9×9×9 k-mesh) and 19 s (16×16×16 k-mesh) on 4 vCPUs (Intel Xeon).", "r²SCAN single point with band energies (3 atoms, 9×9×9 k-mesh, bands at 145 k-points): 11 s on 4 vCPUs (Intel Xeon).", "r²SCAN single point with density of states (3 atoms, 14×14×14 k-mesh): 17 s on 4 vCPUs (Intel Xeon).", "r²SCAN+SOC single point with density of states (3 atoms, 14×14×14 k-mesh): 17 s on 16 vCPUs (Intel Xeon).", "Together these used 17 vCPU-minutes."]}}